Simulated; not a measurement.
{"material": "amorphous SiO₂/largely crystalline HfO₂ with an oxide layer of 75% Gd and 25% Zr", "family": "dipole layers between amorphous silica and largely crystalline hafnia", "design": {"dopant": "Zr", "codopant": "Gd", "share": 75}, "added_cations_1e14_per_cm2": {"Gd": 5.44, "Zr": 1.81}, "method": "Learned potentials made this structure. NEP89 quenched the two films, and PET-MAD relaxed them, and then, with every mass set to 25 u, melted the middle of the stack at 5000 K, held it at 3200 K for 4.5 ps, cooled it to 1400 K in 9 ps and then to 100 K, and relaxed it. r²SCAN in VASP at 420 eV (PAW, Γ point, dipole correction) then relaxed it for up to 12 steps, towards 0.12 eV/Å. Atoms tagged 0 stayed where the potentials put them, and those tagged 2 moved as one body. A threshold shift is the vacuum step of a blank, which is the same stack with a layer of HfO₂, less this stack's. The learned potential is poor for open 4f shells, so it melted Y in place of Gd, and only the DFT relaxation tells the two apart. There Gd is trivalent, with its 4f electrons held in the core, so their levels are left out of the gap. Our DFT code has no PAW file of Eu, Gd or Yb with 4f in the core, so VASP calculated these cells. The undoped ones are our DFT code's.", "check_against_measurements": "This method missed its check: for six elements, differences between mean shifts were 0.32 V off, where 0.25 was allowed and predicting no change gives 0.44. That supports a large change's direction, and not its size. The other quantities are unchecked. Measured with Gd alone, in other stacks: about −0.35 V from a cap of unknown dose, though +0.11 V without the gate's silicon overlayer (Caraveo-Frescas et al., Applied Physics Letters, 2012). No measured shift was compared for Zr.", "limits": "There is no silicon channel, gate metal or fixed charge, and the layer was put at the interface by hand. The potentials have no explicit long-range electrostatics. PET-MAD's energies favour large dipoles more than r²SCAN's do, so it probably exaggerates differences between layers. The slab's free faces can set its gap. The melt's height is fixed by an assumed volume for each oxide, which the added thickness mostly repeats.", "note": "This is one small glass. Its step scatters from glass to glass by 0.6 to 1.2 V, depending on the layer, so only the mean of many is a prediction. A state's shares are of its weight inside VASP's PAW spheres, and another division would give other shares.", "zero_of_the_shifts": "The blank only adds HfO₂ to HfO₂, which should shift nothing, yet its vacuum step lies 0.26 ± 0.05 V from that of the stack with no layer, for an unknown cause. So the zero of these shifts is unsure by about that much, and those from the blank were mostly more negative than the measured ones. This layer's mean shift is negative from the blank and positive from the stack with no layer, so the calculation doesn't show which way it moves a threshold.", "threshold_shift_of_all_cells_V": {"mean": -0.244, "standard_error": 0.07, "cells": 128, "mean_from_the_stack_with_no_layer": 0.021}, "r2SCAN": {"vacuum_step_hafnia_less_silica_eV": -0.743, "slab_gap_eV": 4.129, "highest_filled_state_shares": {"O": 0.95, "Si": 0.0, "Hf": 0.04, "Zr": 0.0, "Gd": 0.01}, "lowest_empty_state_shares": {"O": 0.12, "Si": 0.0, "Hf": 0.82, "Zr": 0.01, "Gd": 0.04}, "threshold_shift_V": -0.031, "largest_force_left_eV_per_angstrom": 0.549, "dopants": {"Gd": {"effective_coordination_number": 4.79, "oxygen_bond_angstrom": 2.276, "share_of_its_oxygens_on_Si": 0.4, "share_of_its_oxygens_on_Hf": 0.68}, "Zr": {"effective_coordination_number": 6.15, "oxygen_bond_angstrom": 2.127, "share_of_its_oxygens_on_Si": 0.15, "share_of_its_oxygens_on_Hf": 0.77}}, "Si_O_Si_bridges": 43, "oxygens_on_one_Si": 10, "O_O_bonds": 0}, "structure_from_the_learned_potentials": {"cell_angstrom": [10.5, 10.5, 29.0], "elements": "O O O O O O Si O O O O Si O Si O O O O O O Si Si O O O Si O O Si Si O O Si O O O Si Si O O O Si O Si O Si O O O O O Si Si Si O O Si Si O Si O Si O Si O O O Si O O O Si O O O Hf O O O Hf Hf Hf O O O Hf Hf O O O O O O O O O O O Hf O O Hf O Hf O Hf O O Hf Hf O O Hf O O Hf Hf Hf O O O O O Hf Hf Hf O O O O O O Hf O O O Hf Hf O O Hf Hf O O Zr O O Zr O O Gd Gd O O Gd O Gd O O O O Gd O O Gd", "tags": "100011010110110101000100011010111101001101001011100110001101101100100010121122221211212212122221111112212112212121122112222121111212211211122212111111111111111111111", "positions_angstrom": [[10.08, 4.389, 12.742], [0.661, 9.747, 8.151], [6.392, 0.08, 5.886], [7.056, 6.276, 7.776], [10.396, 2.256, 11.646], [6.646, 4.095, 9.488], [3.548, 4.322, 8.398], [2.615, 6.638, 17.93], [1.014, 5.761, 5.528], [1.714, 1.137, 13.092], [7.375, 9.181, 12.861], [2.032, 4.522, 5.827], [5.647, 7.232, 12.601], [6.697, 10.108, 9.783], [0.21, 8.219, 6.033], [8.453, 2.275, 9.5], [8.786, 9.761, 6.876], [3.529, 5.203, 9.734], [6.623, 9.384, 8.3], [3.448, 2.837, 9.045], [7.683, 5.137, 8.707], [5.851, 8.753, 12.217], [4.848, 4.446, 7.428], [6.923, 8.059, 5.95], [3.56, 4.6, 5.175], [10.234, 5.99, 9.487], [4.432, 4.264, 12.119], [0.083, 6.417, 7.939], [1.726, 9.908, 9.393], [8.781, 2.547, 7.9], [8.125, 10.235, 10.591], [4.526, 5.516, 16.29], [2.106, 8.135, 14.283], [2.495, 9.595, 14.849], [0.452, 0.403, 5.773], [1.935, 3.936, 11.706], [10.4, 6.648, 6.329], [6.131, 1.59, 6.453], [0.155, 4.446, 9.908], [0.382, 6.908, 10.649], [1.228, 3.154, 5.378], [0.301, 3.823, 11.389], [7.602, 1.926, 7.013], [0.953, 1.858, 6.339], [2.772, 6.404, 11.742], [5.069, 4.354, 5.822], [8.63, 5.96, 9.73], [5.857, 9.029, 10.613], [6.684, 2.98, 11.759], [2.431, 1.623, 6.948], [10.278, 2.245, 7.393], [0.618, 0.774, 11.98], [6.958, 2.608, 10.155], [3.51, 1.493, 8.141], [5.62, 2.829, 5.501], [5.017, 1.381, 7.607], [8.359, 10.33, 12.225], [5.475, 3.284, 12.898], [8.871, 6.285, 5.843], [3.217, 4.931, 11.306], [1.079, 0.336, 10.515], [7.275, 6.494, 6.184], [9.972, 10.212, 12.44], [1.724, 7.562, 11.318], [2.263, 4.556, 7.439], [8.531, 4.134, 7.768], [6.166, 1.198, 9.884], [10.399, 9.663, 6.705], [6.222, 5.468, 5.429], [3.064, 0.186, 8.95], [2.214, 8.543, 10.124], [7.186, 9.444, 6.765], [5.824, 3.99, 17.98], [4.054, 10.409, 23.813], [7.624, 1.574, 20.142], [9.189, 8.094, 19.699], [9.29, 2.762, 21.811], [7.55, 7.969, 23.767], [7.556, 10.412, 23.815], [5.801, 4.01, 23.395], [5.791, 2.789, 19.654], [7.552, 1.352, 22.29], [7.728, 4.031, 19.697], [1.954, 1.528, 17.973], [4.051, 2.716, 23.762], [7.638, 0.298, 18.43], [4.056, 6.596, 22.289], [9.303, 0.232, 22.001], [4.222, 9.233, 19.34], [4.05, 5.16, 23.821], [1.999, 9.43, 18.145], [2.296, 2.756, 21.81], [0.556, 5.156, 23.825], [9.298, 8.01, 21.81], [5.805, 0.233, 21.998], [0.283, 3.9, 18.814], [4.078, 4.007, 19.951], [3.325, 7.052, 14.484], [2.22, 2.907, 19.439], [7.472, 9.364, 20.063], [10.075, 2.485, 15.132], [5.805, 9.261, 23.387], [5.799, 2.76, 21.807], [4.224, 5.394, 18.487], [7.551, 5.161, 23.825], [9.397, 2.735, 19.785], [7.61, 0.599, 16.412], [0.546, 2.714, 23.766], [9.3, 4.011, 23.4], [5.927, 8.177, 19.613], [5.804, 5.48, 22.005], [3.787, 1.537, 19.961], [7.553, 6.6, 22.295], [4.058, 6.784, 20.129], [6.777, 9.02, 17.736], [2.307, 9.258, 23.388], [0.557, 6.594, 22.292], [7.37, 9.237, 15.832], [0.591, 4.918, 15.92], [2.312, 8.005, 21.803], [7.545, 2.718, 23.768], [4.06, 7.967, 23.761], [9.304, 5.484, 22.013], [2.421, 7.96, 19.472], [4.053, 1.347, 22.288], [7.524, 5.483, 18.38], [0.578, 7.327, 20.086], [7.576, 6.76, 20.164], [9.312, 1.818, 17.963], [0.561, 7.964, 23.759], [5.451, 9.138, 15.131], [2.304, 5.478, 22.003], [9.304, 9.263, 23.393], [0.595, 1.743, 20.256], [7.508, 7.164, 15.407], [0.554, 10.405, 23.818], [4.215, 0.04, 14.437], [10.053, 3.514, 16.888], [8.457, 4.596, 16.728], [2.301, 0.23, 21.999], [0.552, 1.346, 22.292], [2.302, 4.01, 23.395], [5.737, 1.183, 18.44], [5.806, 8.009, 21.803], [3.661, 0.383, 18.201], [9.45, 9.035, 15.991], [9.073, 6.82, 18.1], [2.476, 5.763, 15.978], [4.702, 9.79, 12.693], [5.883, 6.614, 18.276], [4.654, 3.241, 16.008], [5.558, 6.658, 14.625], [7.982, 1.166, 13.03], [2.956, 4.041, 14.866], [9.564, 6.829, 15.969], [4.093, 1.064, 16.272], [0.294, 10.426, 17.134], [2.94, 3.97, 17.663], [1.503, 8.273, 12.758], [9.564, 9.782, 18.714], [6.302, 4.079, 14.088], [8.429, 3.042, 13.682], [4.797, 2.058, 13.729], [1.096, 7.368, 15.301], [1.35, 3.099, 13.944]]}, "structure_after_r2SCAN": {"cell_angstrom": [10.5, 10.5, 29.0], "elements": "O O O O O O Si O O O O Si O Si O O O O O O Si Si O O O Si O O Si Si O O Si O O O Si Si O O O Si O Si O Si O O O O O Si Si Si O O Si Si O Si O Si O Si O O O Si O O O Si O O O Hf O O O Hf Hf Hf O O O Hf Hf O O O O O O O O O O O Hf O O Hf O Hf O Hf O O Hf Hf O O Hf O O Hf Hf Hf O O O O O Hf Hf Hf O O O O O O Hf O O O Hf Hf O O Hf Hf O O Zr O O Zr O O Gd Gd O O Gd O Gd O O O O Gd O O Gd", "tags": "100011010110110101000100011010111101001101001011100110001101101100100010121122221211212212122221111112212112212121122112222121111212211211122212111111111111111111111", "positions_angstrom": [[10.104, 3.895, 12.696], [0.661, 9.747, 8.151], [6.392, 0.08, 5.886], [7.056, 6.276, 7.776], [10.705, 2.042, 11.054], [6.622, 4.119, 9.441], [3.548, 4.322, 8.398], [2.47, 7.096, 17.655], [1.014, 5.761, 5.528], [1.758, 1.148, 12.981], [7.137, 9.439, 12.859], [2.032, 4.522, 5.827], [5.54, 7.404, 12.403], [6.684, 10.174, 9.732], [0.21, 8.219, 6.033], [8.458, 2.313, 9.504], [8.786, 9.761, 6.876], [3.518, 5.231, 9.712], [6.623, 9.384, 8.3], [3.448, 2.837, 9.045], [7.683, 5.137, 8.707], [5.614, 8.953, 12.135], [4.848, 4.446, 7.428], [6.923, 8.059, 5.95], [3.56, 4.6, 5.175], [10.231, 5.993, 9.492], [4.479, 4.511, 12.124], [0.083, 6.417, 7.939], [1.807, 9.754, 9.321], [8.781, 2.547, 7.9], [8.122, 10.169, 10.529], [4.36, 5.782, 16.19], [1.927, 8.307, 14.142], [2.083, 9.777, 14.798], [0.452, 0.403, 5.773], [1.988, 3.908, 11.666], [10.4, 6.648, 6.329], [6.131, 1.59, 6.453], [0.196, 4.471, 9.908], [0.333, 6.989, 10.61], [1.228, 3.154, 5.378], [0.362, 3.621, 11.282], [7.602, 1.926, 7.013], [0.953, 1.858, 6.339], [2.679, 6.415, 11.746], [5.069, 4.354, 5.822], [8.627, 5.946, 9.738], [5.708, 9.236, 10.555], [6.592, 3.064, 11.689], [2.431, 1.623, 6.948], [10.278, 2.245, 7.393], [0.664, 0.69, 11.864], [6.965, 2.668, 10.147], [3.51, 1.493, 8.141], [5.62, 2.829, 5.501], [5.017, 1.381, 7.607], [8.307, 10.41, 12.145], [5.433, 3.376, 12.798], [8.871, 6.285, 5.843], [3.194, 4.979, 11.284], [1.161, -0.19, 10.645], [7.275, 6.494, 6.184], [9.905, 10.31, 12.467], [1.735, 7.594, 11.186], [2.263, 4.556, 7.439], [8.531, 4.134, 7.768], [6.203, 1.255, 9.832], [10.399, 9.663, 6.705], [6.222, 5.468, 5.429], [3.064, 0.186, 8.95], [2.353, 8.308, 9.85], [7.186, 9.444, 6.765], [5.716, 4.484, 17.798], [3.861, 10.888, 23.484], [7.356, 2.008, 19.793], [9.016, 8.602, 19.314], [9.098, 3.241, 21.482], [7.358, 8.448, 23.438], [7.363, 10.89, 23.486], [5.609, 4.489, 23.066], [5.573, 3.21, 19.354], [7.36, 1.83, 21.961], [7.584, 4.543, 19.496], [1.748, 2.054, 17.762], [3.859, 3.195, 23.433], [7.464, 0.777, 18.02], [3.864, 7.075, 21.96], [9.111, 0.711, 21.672], [4.035, 9.706, 19.019], [3.858, 5.638, 23.492], [1.8, 9.889, 17.826], [2.104, 3.235, 21.481], [0.364, 5.635, 23.496], [9.106, 8.489, 21.48], [5.613, 0.712, 21.669], [0.102, 4.362, 18.638], [3.918, 4.461, 19.703], [3.215, 7.349, 14.422], [2.034, 3.359, 19.244], [7.305, 9.878, 19.644], [10.294, 2.319, 15.329], [5.613, 9.74, 23.058], [5.606, 3.238, 21.478], [4.064, 5.866, 18.272], [7.359, 5.64, 23.496], [9.135, 3.196, 19.505], [7.503, 1.072, 15.794], [0.354, 3.193, 23.436], [9.108, 4.49, 23.07], [5.743, 8.67, 19.277], [5.612, 5.959, 21.676], [3.677, 1.988, 19.655], [7.36, 7.078, 21.966], [3.886, 7.277, 19.834], [6.511, 9.574, 17.344], [2.114, 9.737, 23.059], [0.364, 7.072, 21.964], [7.021, 9.55, 15.413], [0.539, 4.938, 15.458], [2.12, 8.484, 21.474], [7.353, 3.196, 23.439], [3.868, 8.446, 23.432], [9.112, 5.963, 21.684], [2.245, 8.422, 19.143], [3.86, 1.826, 21.958], [7.378, 5.921, 18.125], [0.382, 7.86, 19.736], [7.432, 7.279, 19.834], [8.917, 2.352, 17.691], [0.369, 8.443, 23.43], [5.125, 9.701, 14.91], [2.112, 5.957, 21.674], [9.111, 9.741, 23.064], [0.362, 2.203, 19.959], [7.114, 7.487, 15.224], [0.362, 10.884, 23.489], [3.729, 0.345, 14.099], [10.13, 3.802, 16.781], [8.48, 4.905, 16.533], [2.109, 0.709, 21.67], [0.36, 1.825, 21.963], [2.11, 4.488, 23.066], [5.519, 1.805, 17.86], [5.613, 8.487, 21.474], [3.36, 0.813, 17.87], [9.139, 9.29, 15.447], [8.879, 7.29, 17.748], [2.315, 5.958, 15.808], [4.323, 9.841, 12.525], [5.734, 7.078, 18.024], [4.66, 3.455, 15.933], [5.348, 6.575, 14.341], [7.955, 1.319, 12.8], [3.038, 4.346, 14.673], [9.255, 7.078, 15.595], [3.569, 1.437, 15.892], [0.133, 10.62, 16.395], [2.632, 4.483, 17.526], [1.503, 8.425, 12.563], [9.302, 10.198, 18.115], [6.196, 4.047, 14.118], [8.234, 2.677, 14.294], [4.612, 2.144, 13.435], [0.869, 7.467, 15.046], [1.403, 3.187, 13.961]]}, "run_times": ["melt and quench of 2 cells with the learned potential PET-MAD, 64 runs (165 atoms): 2,067 to 12,737 s each on 4 vCPUs (AMD EPYC, Intel Xeon).", "r²SCAN relaxation in VASP, 128 runs (165 atoms): 1,001 to 4,158 s each on 16 vCPUs (AMD EPYC, Intel Xeon).", "HSE06 single point in VASP, 4 runs (165 atoms): 1,374 to 1,859 s each on 16 vCPUs (AMD EPYC, Intel Xeon)."]}